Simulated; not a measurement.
{"formula": "NaLaP2Se6", "space_group": "P-1", "property": "relaxed structure and formation energy", "method": {"name": "r²SCAN+rVV10", "program": "dft"}, "notes": ["A learned potential took the relaxation's first steps, and DFT finished it. No distortion of lower symmetry was looked for, except any that an order of spins or orbitals brings, so the crystal may be unstable against one.", "The hull is built from a list of measured and predicted phases of these elements, in the same method. Most of those were relaxed by a learned potential and then loosely by DFT, which in a few left the potential's cell as it was.", "A label such as P1 counts that element's sites, in the structure's order.", "Our list of phases has no other structure of this formula, so none was compared.", "The gap in r²SCAN+rVV10 is typically 20 to 30% too narrow, by our tests."], "structure": {"cell": {"a": 7.237, "b": 7.486, "c": 9.734, "alpha": 88.31, "beta": 86.79, "gamma": 88.26}, "sites": [["Na", "2i", 0.0236, 0.096, 0.2273], ["La", "2i", 0.4827, 0.6135, 0.2514], ["P", "2i", 0.1382, 0.5364, 0.5343], ["P", "2i", 0.4406, 0.8912, 0.9404], ["Se", "2i", 0.1155, 0.5289, 0.759], ["Se", "2i", 0.1937, 0.7987, 0.4432], ["Se", "2i", 0.1981, 0.797, 0.0628], ["Se", "2i", 0.3285, 0.3215, 0.4571], ["Se", "2i", 0.3369, 0.3158, 0.0561], ["Se", "2i", 0.3822, 0, 0.7372]], "relaxed_in": "r²SCAN+rVV10", "before_relaxation": {"source": "a guess, made by putting other elements into another crystal's structure, and relaxing or resizing it with learned potentials", "space_group": "P-1", "cell": {"a": 7.355, "b": 7.587, "c": 9.856, "alpha": 87.76, "beta": 86.86, "gamma": 88.45}, "sites": [["Na", "2i", 0.0162, 0.0988, 0.2209], ["La", "2i", 0.4836, 0.6113, 0.2506], ["P", "2i", 0.1381, 0.5368, 0.5322], ["P", "2i", 0.4401, 0.8937, 0.941], ["Se", "2i", 0.1204, 0.5311, 0.7545], ["Se", "2i", 0.1968, 0.7944, 0.4391], ["Se", "2i", 0.2031, 0.7973, 0.0627], ["Se", "2i", 0.3282, 0.3269, 0.46], ["Se", "2i", 0.3434, 0.3126, 0.0587], ["Se", "2i", 0.3796, 0.0063, 0.7415]]}}, "values": {"formation_energy_eV_per_atom": -0.953, "energy_above_hull_meV_per_atom": 0, "cohesive_energy_eV_per_atom": 3.82, "band_gap_eV": 2.24, "gap_is_direct": false, "least_direct_gap_eV": 2.29, "density_g_per_cm3": 4.4, "volume_Å3_per_atom": 26.3, "magnetic_order": "none", "dimensions_of_bonding": 3, "is_polar": false, "nearest_neighbours_Å": {"P–Se": 2.17, "Na–Se": 2.96, "La–Se": 3.05}, "neighbours": {"Na": "8 Se at 2.96 to 3.70 Å [1 more Se at 4.37 Å]", "La": "8 Se at 3.05 to 3.27 Å", "P1 and P2": "3 Se at 2.17 to 2.21 Å and 1 P at 2.23 to 2.25 Å", "Se1 and Se6": "1 P at 2.18 Å, 1 Na at 2.96 to 3.04 Å and 1 La at 3.06 to 3.09 Å", "Se2": "1 P at 2.17 Å, 1 La at 3.05 Å and 2 Na at 3.28 and 3.59 Å", "Se3": "1 P at 2.19 Å, 2 Na at 3.00 and 3.39 Å and 1 La at 3.10 Å", "Se4": "1 P at 2.21 Å, 2 La at 3.11 and 3.27 Å and 1 Na at 3.70 Å", "Se5": "1 P at 2.20 Å, 1 Na at 3.20 Å and 2 La at 3.21 and 3.23 Å"}, "shortest_distances_of_other_pairs_Å": {"La–P": 3.64, "Na–P": 3.77}, "lowest_mixture_of_other_formulas": [{"formula": "LaPSe4", "space_group": "I4_1/acd", "share_of_atoms": 0.6, "formation_energy_eV_per_atom": -1.098, "structure_is_by_analogy": true}, {"formula": "Na4P2Se6", "space_group": "C2/m", "share_of_atoms": 0.3, "formation_energy_eV_per_atom": -0.842, "structure_is_by_analogy": true}, {"formula": "PSe", "space_group": "P2_1/c", "share_of_atoms": 0.1, "formation_energy_eV_per_atom": -0.082, "structure_is_from": "the Materials Project"}], "energy_above_that_mixture_meV_per_atom": -33}, "notes_on_the_results": {"notes": ["Through its 8 Se, Na shares edges with 2 Na, 2 La and 2 P, and corners with 6 La and 4 P. Through its 8 Se, La shares edges with 2 Na, 2 La and 3 P, and corners with 6 Na and 2 P. Through its 3 Se, P1 shares edges with 1 Na and 2 La, and corners with 2 Na. Through its 3 Se, P2 shares edges with 1 Na and 1 La, and corners with 2 Na and 2 La.", "The formation energy is relative to bcc Na, double hcp La, black P (measured enthalpies usually start from red P or else from white P, which lies higher) and trigonal Se.", "The relaxed crystal is itself among the listed phases, one built by analogy with a form of NaErP₂S₆.", "No moments survive from a start with parallel spins.", "The band gap is indirect, from the zone-boundary point k = (0, 0.5, 0.5) to the zone-boundary point k = (0.5, 0, 0.5). The least direct gap lies at the zone-boundary point k = (0.5, 0, 0.5). Here k is in the reciprocal axes of the conventional cell."], "on_the_method": {"known_error": "On compounds with a large volume per atom in our tests, it missed measured formation enthalpies by 0.06 eV per atom and volumes by 1.7% on average. Its competing phases and elements may have used any of our builds. Put on one zero, their energies agreed within 0.13 meV per atom in nine of ten, but about one magnetic run in fifty ended in another state."}}, "run_times": {"relaxation_and_ground_state": ["The learned potential PET-MAD, first guess at the structure, which DFT may not use (20 atoms): 19 s on 4 vCPUs (Intel Xeon).", "r²SCAN+rVV10 single point, 2 runs (20 atoms): 9 s (24 k-points, spin-polarised) and 45 s (72 k-points) on 16 vCPUs.", "r²SCAN+rVV10 relaxation (20 atoms, 24 k-points, 8 steps): 22 s on 16 vCPUs (Intel Xeon).", "r²SCAN+rVV10 single point with band energies, 3 runs (20 atoms, 24 k-points): from 20 s (bands at 15 k-points) to 52 s (bands at 89 k-points) on 16 vCPUs (Intel Xeon), summing to 95 s.", "Together these used 47 vCPU-minutes."]}}